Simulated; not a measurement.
{"film": "amorphous In–Ga–Zn oxide (In:Ga:Zn = 4:2:3)", "defect": "one added H", "method": "Plane-wave PAW DFT in VASP 6.6.1, with the potentials In_d, Ga_d_GW, Zn, O and H, at 450 eV, in a periodic amorphous cell of about 72 metal atoms, made self-consistent at the one k-point (¼, ¼, ¼). Each run begins with a rough one in PBEsol, which in a charged cell gives a BRMIX warning, as it starts from neutral atoms. Every run is a single point at a structure that r²SCAN relaxed in our DFT code, in a cell that a learned potential had quenched. A defect's structure is a minimum from a search about one site. It needn't be the lowest there, nor its charge the stable one. The cell has one defect for about 100 O, and a uniform background cancels any charge. Its O are matched to the perfect film's by the least movement, which also names any vacant site, and a distance from the defect is from the nearest of that site and its H. r²SCAN and LAK are meta-GGAs, and HSE06 is a screened hybrid. A shift is a core electron's binding energy, as XPS sees it, less its element's mean in the perfect cell. An initial-state shift has no hole, and is that of the depth of r²SCAN's 1s level, for the metals too. A shift with the hole comes from the cost in total energy of taking an electron from one atom's O 1s, In 3d, Ga 2p or Zn 2p shell and out of the cell, while the valence electrons relax, without spin, and the atoms and the other core electrons are held. That cost less the 1s level's depth is set against its mean over eight O, or two atoms of that metal, drawn at random from the perfect cell, and the difference is added to the initial-state shift. A defect's cell is aligned with the perfect one on the levels of the half of the atoms that lie furthest from the defect. The atoms described are any hydroxyl's O, the nearest metal to any H on metal and, where electrons are trapped, the nearby metal or pair of metals whose spheres gain most s electrons in r²SCAN. Beside an H, those must also match the metals that hold the electrons in our DFT code. If that leaves no O or no metal, the most changed one is added, which is that within 4 Å whose 1s level the defect moves most, up or down. In, Ga and Zn count as bonded to O within 2.65, 2.35 and 2.5 Å, and to H within 2.45, 2.2 and 2.25, and H to O within 1.3.", "film's_making": "The film is modelled by 6 cubic, periodic and stoichiometric cells of 168 atoms, with no surface and no hydrogen of their own. A learned potential cooled each from a melt, at 10 K/ps from 1,900 to 700 K, at no pressure. 2 more of this film's cells were dropped for beginning to crystallise. r²SCAN relaxed the cells to zero pressure, though a cube keeps a shear stress of about 1 GPa, and aged them: it put a vacancy (neutral, and +2) or a proton at each O, or a hydride beside each metal atom, relaxed, undid that and relaxed again, and kept any form that was over 0.04 eV lower with no O–O or metal–metal bond. A wider search can still find lower ones. A sputtered or ALD film isn't made so, and its structure may differ.", "known_errors": "An initial-state shift can have the wrong sign beside a defect: in our first 450 or so defects, r²SCAN's hole added 0.4 to 1.0 eV at a hydroxyl, and took 0.3 to 1.0 eV from a metal with trapped electrons, 0.2 ± 0.1 from a hydride's metal and 0.1 ± 0.2 from an O beside a vacancy. Beside a charged defect that was alone, with no free carriers, the shifts would be roughly 0.2 eV higher for each positive charge and lower for each negative one, which can be 100% of them, and that isn't added. The few drawn atoms leave the zero of the shifts with a hole unsure by about 0.04 eV, or 8% of a shift of 0.5 eV. In five defects' cells, a cutoff of 600 eV or four k-points moved r²SCAN's shifts by at most 0.01 eV, or 2% of their mean size. Between gases, such shifts were within about 5% of those of PySCF with all electrons, though each metal had only two or three gases. No larger cell was tried, and no second code has repeated a film.", "lab_check": "Against hydroxyls' measured O 1s shifts in eight crystalline hydroxides and oxyhydroxides, r²SCAN's were 14% (0.16 eV) off on average, mostly too small, which passes our bar of 25%. LAK's and HSE06's were 12% off. In amorphous InGaZnO₄, ZnGa₂O₄ and ZnAl₂O₄, seven separations of O 1s from a metal's line, less the same in that metal's own oxide, were 92% (0.23 eV) off in r²SCAN, which misses that bar, though the sources themselves scatter by 0.1 to 0.3 eV. The shifts of metal–metal bonds in GaSe and InSe had the right sign and were 33% too small, but are too few for a test. No shift at a vacancy or a hydride was checked.", "series": "XPS shifts: added H atoms in amorphous In–Ga–Zn oxide (In:Ga:Zn = 4:2:3)", "cell": {"name": "cell 5, site 96", "atoms_with_no_defect": "In32 Ga16 Zn24 O96", "side_Å": 12.91, "film's_density_g/cm³": 6.04}, "charge": "+1", "hydrogen_is": "a hydroxyl", "atoms_within_4_Å_of_the_defect_or_described_below,_by_their_numbers_in_this_cell,_xyz_in_Å": "H 168: 0.00 0.00 0.00; O 167: 0.89 0.27 -0.33; O 152: -1.61 -0.44 0.47; Zn 61: -0.57 -1.52 1.70; Zn 71: 0.64 2.36 -0.31; Ga 46: -2.10 -0.99 -1.22; O 98: -1.08 0.02 -2.41; O 143: -0.55 2.29 1.21; In 16: 1.00 -0.22 -2.51; In 23: 2.68 -0.58 0.55; Zn 51: -2.27 1.42 0.82; O 91: 1.34 -1.93 1.71; O 110: -0.05 -0.19 3.17; Ga 38: -0.09 1.65 2.81; O 80: 0.93 -2.29 -2.54; O 76: -0.61 3.22 -1.60; O 97: 3.34 0.00 -1.49; O 96: 1.64 1.79 -2.75; O 163: 2.60 2.58 -0.23; O 128: -2.05 -2.83 -1.42; O 136: -3.05 2.12 -0.91; O 84: 0.02 -3.93 0.06; O 153: 2.91 0.18 2.66; In 6: -2.08 1.86 -2.83", "atoms": [{"line": "O 1s of atom 167", "is": "a hydroxyl's O", "neighbours_(and_how_many_O_each_metal_has)": "Zn at 2.10 Å (4 O), In at 2.16 Å (6 O), In at 2.25 Å (6 O); H at 0.989 Å", "from_the_defect_Å": 0.99, "in_the_perfect_film": "Zn at 2.03 Å (4 O), Zn at 2.09 Å (4 O), In at 2.10 Å (6 O), In at 2.20 Å (6 O)", "moved_from_there_Å": 0.21, "initial-state_shift_in_r²SCAN_eV": 0.65, "of_which_the_change_from_the_perfect_film_eV": 0.98, "shift_with_the_hole_eV": {"r²SCAN": 1.19, "LAK": 1.32, "HSE06": 1.2}}, {"line": "Zn 2p of atom 61", "is": "the most changed metal within 4 Å", "neighbours": "O at 1.93, 1.95, 2.02 and 2.05 Å; nearest metal In at 3.04 Å", "from_the_defect_Å": 2.35, "in_the_perfect_film": "O at 1.90, 1.95, 2.08 and 2.09 Å; nearest metal In at 3.05 Å", "moved_from_there_Å": 0.82, "initial-state_shift_in_r²SCAN_eV": 0.26, "of_which_the_change_from_the_perfect_film_eV": 0.28, "shift_with_the_hole_eV": {"r²SCAN": 0.3, "LAK": 0.3, "HSE06": 0.28}}], "other_atoms_within_4_Å": {"columns": "the atom (and its neighbours), its distance from the defect in Å, its initial-state shift in r²SCAN, and the change in that from the perfect film, in eV", "rows": ["O 152 (GaZn2) 1.73 0.19 0.35", "Zn 71 (4 O) 2.46 -0.15 0.15", "Ga 46 (4 O) 2.62 -0.12 0.15", "O 98 (In2Ga) 2.64 -0.29 0.06", "O 143 (GaZn2) 2.65 -0.05 0.04", "In 16 (6 O) 2.71 -0.10 0.12", "In 23 (6 O) 2.79 0.05 0.25", "Zn 51 (4 O) 2.80 0.06 0.16", "O 91 (In3Zn) 2.91 -0.08 0.13", "O 110 (InGaZn2) 3.18 0.38 0.10", "Ga 38 (4 O) 3.25 0.27 0.07", "O 80 (In2Zn) 3.55 -0.59 0.03", "O 76 (In2Zn2) 3.64 0.04 0.09", "O 97 (In2Ga2, was In2Ga2Zn) 3.65 -0.17 0.04", "O 96 (In2Ga) 3.67 -0.30 0.00", "O 163 (Ga2Zn) 3.67 -0.11 0.04", "O 128 (In2GaZn) 3.77 0.23 0.02", "O 136 (In2Zn2) 3.82 0.31 0.08", "O 84 (In4) 3.93 -0.67 0.05", "O 153 (In4) 3.95 0.11 0.08", "In 6 (6 O) 3.97 0.10 0.04"]}, "initial-state_shifts_in_r²SCAN_of_the_cell's_95_O_other_than_a_hydroxyl's": {"mean_change_from_the_perfect_film_of_the_14_within_4_Å_eV": 0.08, "greatest_eV": {"here": 1.48, "at_the_same_sites_in_the_perfect_film": 1.41}, "number_over_+0.8_eV": {"here": 2, "at_the_same_sites_in_the_perfect_film": 3}}, "rough_addition_to_the_shifts_beside_the_defect_if_it_were_alone,_with_no_background_or_free_carriers,_as_a_point_charge_in_the_film's_calculated_static_permittivity_eV": 0.2, "mean_seconds_for_one_hole_on_16_vCPUs,_with_the_last_two_starting_from_r²SCAN's_orbitals": {"the start in PBEsol": 236, "r²SCAN": 396, "LAK": 518, "HSE06": 2695}, "run_times": ["r²SCAN ground state, with core levels and field gradients, in VASP, 2 runs (168 to 169 atoms): 657 to 795 s each on 16 vCPUs (AMD EPYC).", "single points with a core hole in r²SCAN, then LAK, then HSE06, in VASP, 2 runs (169 atoms): 3,791 to 3,905 s each on 16 vCPUs (AMD EPYC, Intel Xeon).", "LAK ground state, with core levels and field gradients, in VASP (169 atoms): 588 s on 16 vCPUs (AMD EPYC).", "HSE06 ground state, with core levels and field gradients, in VASP (169 atoms): 3,141 s on 16 vCPUs (Intel Xeon)."]}